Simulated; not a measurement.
{"formula": "Fe3IrPt4", "space_group": "Pmma", "property": "orbital make-up of the electronic states", "method": {"name": "r²SCAN, with Löwdin's projections of the states", "program": "our DFT code", "known_error": "In our tests on 61 crystals, our DFT code and VASP agreed within 0.05 eV on a centre and 1 point on a share nine times in ten, but another choice of orbitals often changes a share by 10 to 60% of itself, and typically moves a centre by 0.1 eV, or by 0.3 for an early metal's d and 0.7 for a metal's p."}, "notes": ["Our DFT code projects the states on free atoms' orbitals, made orthogonal by Löwdin's method, and our own script averages over energy, so counts and shares are approximate.", "A shell's centre is the mean energy of the middle 80% of its filled states, over all its element's atoms, and its marks are the means around their 10% and 90% points. Its count includes its share of the bonds, so a formally empty shell has one too.", "Energies are from the Fermi level, and states are counted down to −12 eV. A shell may have gaps between its marks, so its centre is a mean and needn't be a level. Weight in a distant band can pull a mark far out, and the centre too.", "Densities of states are of both spins, and are converged to about 5%, except beside narrow peaks and in dips. Those at the Fermi level are averaged over about 0.1 eV, so beside a steep edge they take in its tail.", "The rest of the states lies in shells that aren't named, such as most elements' outer s, or in no orbital, as between the atoms. Most metals' empty p shells aren't projected on, so their neighbours' counts and shares take in part of that weight.", "These states are calculated without spin–orbit coupling, which would split Ir 5d and Pt 5d.", "The remaining notes are on the crystal's structure and ground state.", "r²SCAN puts the magnetic metals Cr, Fe and Co too low in energy beside many of their compounds, so one that has been made can seem unstable, most of all where that element is among its competing phases.", "r²SCAN can give a metal moments that are too large, or that the real one lacks, and can choose the wrong order."], "structure": {"cell": {"a": 8.869, "b": 5.41, "c": 4.718}, "sites": [["Fe", "2a", 0, 0, 0], ["Fe", "2e", 0.25, 0, 0.3293], ["Fe", "2f", 0.25, 0.5, 0.3224], ["Ir", "2b", 0, 0.5, 0], ["Pt", "4h", 0, 0.2487, 0.5], ["Pt", "4k", 0.25, 0.2517, 0.8373]], "relaxed_in": "r²SCAN", "starting_structure": "a calculated one from the Alexandria database"}, "values": {"filled_shells": {"Fe 3d": {"electrons_per_atom": 6.5, "centre_eV": -3.41, "lower_mark_eV": -5.7, "upper_mark_eV": -0.9}, "Ir 5d": {"electrons_per_atom": 8.0, "centre_eV": -3.34, "lower_mark_eV": -6.3, "upper_mark_eV": -0.7}, "Pt 5d": {"electrons_per_atom": 9.0, "centre_eV": -3.9, "lower_mark_eV": -6.3, "upper_mark_eV": -1.3}}, "states_at_the_fermi_level_per_eV_per_atom": 0.56, "mean_states_per_eV_per_atom_in_ranges_from_the_fermi_level": {"−1.5 to 0 eV": 0.91, "−0.3 to 0 eV": 0.56, "0 to 0.3 eV": 0.57, "0 to 1.5 eV": 0.86}, "shares_at_the_fermi_level_percent": {"Pt 5d": 33, "Fe 3d": 31, "Ir 5d": 23, "the rest": 13}, "states_at_the_fermi_level_per_eV_per_atom_of_its_element": {"Fe 3d": 0.47, "Ir 5d": 1.02, "Pt 5d": 0.37}}, "ground_state": {"method": "r²SCAN", "program": "our DFT code", "energy_above_hull_meV_per_atom": 45, "magnetic_order": "ferromagnetic"}, "notes_on_the_results": {"notes": ["Within 1.5 eV of the Fermi level the density of states, per eV and atom and averaged over about 0.1 eV, is highest (1.28) at −1.45 eV. Within 1.5 eV of the Fermi level it is lowest (0.53) at −0.10 eV."]}, "run_times": {"this_property": ["Our DFT code, r²SCAN single point with density of states (16 atoms, 224 k-points, 1,344-point k-mesh for the density of states, spin-polarised): 2.8 min on 16 vCPUs (Intel Xeon)."]}}